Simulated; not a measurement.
{"subject": "Diffusion of Cl in place of W, with one W vacancy, along the (112)[1-10] symmetric tilt boundary of WSi2 (C11b)", "series": ["Vacancies, alone or with a guest, diffusing along the (112)[1-10] symmetric tilt boundary of WSi2 (C11b), in which the moving element changes", "Diffusion of Cl in place of W, with one W vacancy, along grain boundaries of WSi2 (C11b), in which the boundary changes"], "method": "Plane-wave PAW r²SCAN, at a cutoff of 360 eV, with no spin–orbit coupling, zero-point energy, tunnelling or entropy. The periodic cell has 168 sites and one defect, 9.1 Å from its images. Its size is fixed, as are the atoms at its second boundary, 14.1 Å away. The perfect crystal's cell has 81 sites, and meshes that are about as dense. The perfect crystal's lowest form was also relaxed in r²SCAN in a cell of 432 sites. That changes its lowest energy by -0.13 eV in r²SCAN, -0.13 eV in PBEsol and -0.14 eV in RPBE, and the segregation energies count from there. The perfect crystal's barriers are still the smaller cell's. A learned potential proposed the defect's forms and the hops between them, some of several atoms at once, within about 4.5 Å of the boundary. An optimiser of ours then relaxed on r²SCAN's forces the forms that might be lowest, and the forms and saddles of the lowest routes, aiming at 0.03 eV/Å, on 5 k-points and with a Gaussian smearing of 0.25 eV. Those runs had no spin. It passed by those of the host's hops that the potential, corrected by the case's DFT results, put about 0.3 eV or more under their route's top. For some lesser hop it found only a path that stays under the route's top, and no saddle. Hops in which atoms pass from site to site in a ring round the cell, or that take an antisite about half its width from the rest of the defect, were left out. Each relaxed hop was traced from end to end, in steps that move no atom by more than about 1 Å, so a short one may have no points but its ends and its top. No frequencies were calculated. Each energy is a single point on 24 k-points, with a search for lower electronic states, extrapolated from a smearing of 0.15 eV. There the program solves a few k-points and interpolates to the rest, and the search's trials take a coarser mesh. The other methods are such single points on r²SCAN's deciding structures, on 24 k-points, scaled to their own volume of WSi2: PBEsol (390 eV, lengths × 0.9988) and RPBE (390 eV, lengths × 1.011). Lengths, charges and moments are r²SCAN's. A route is a chain of hops that carries Cl on without end, at least partly along the named direction, and its migration barrier is its highest point over that defect's lowest form. A guest and its vacancy or extra atom travel together, within about half the cell's width, so routes on which they part are left out. Of the host's atoms only W was sent from site to site, so forms and routes with antisites weren't sought, though any that turned up count. They could raise or lower the barrier. Each migration barrier counts from the lowest state in its own cell, so where the boundary binds the mover it can have a higher one than the crystal and still carry more.", "known_errors": "In random cases without a gap, a second search, twice as hard and on another potential, changed the easiest direction's value by 0.03 eV on average (2% of the mean value), and by over 0.1 eV in 4 of 32, and the other direction's by 0.02 eV on average (1% of the mean value), and by over 0.1 eV in 3 of 32. In tests, mostly of metals' grain boundaries, a new search in a cell of about twice the area changed the easiest direction's value by 0.15 eV on average (8% of the mean value), and by over 0.1 eV in 7 of 12, and the other direction's by 0.13 eV on average (6% of the mean value), and by over 0.1 eV in 3 of 11. One ordered boundary or interface at 0 K isn't a real one, which is more disordered and has many routes. In MoSi2 and WSi2 a defect's energy can converge slowly with the cell's size. So a weak binding's sign may differ at a lower coverage. ", "lab_check": "Too few measurements could be compared to pass or fail our migration barriers in conducting compounds. The mean error of r²SCAN was 1.56 eV for 3 loosely measured activation energies of guests in films of TiN (205% of their size, with all of ours too high). Such measurements disagree widely, and a film may have open gaps between its grains.", "clean_boundary": {"method": "r²SCAN", "crystal": "C11b", "disorientation_deg": 60.27, "energy_J_m2": 1.663, "excess_volume_A": 0.39, "work_of_separation_J_m2": 3.43, "roomiest_hole_radius_A": 2.3, "roomiest_hole_radius_in_the_bulk_A": 1.74, "repeat_in_coincidence_cells": 1, "found_by": "A search of 8,055 trials on interatomic potentials, ranked by the learned PET-MAD, varied the grains' slide, the boundary's number of atoms and its repeat, at the crystal's composition. r²SCAN relaxed the lowest candidates, and this is the lowest of those that ended soundly, or the simplest that ties with it. Another form lies within 3% of its energy."}, "doubts": ["At the boundary a lone W vacancy's lowest route passes through antisites in r²SCAN. Those weren't sought systematically beside the guest, so the guest's barrier may be too high, and its values don't compare with that vacancy's.", "Some of these results are doubtful; see the notes after them."], "in_the_perfect_crystal": [{"defect": "Cl in place of W, with one W vacancy", "searched": {"PET-MAD": {"starts": 20, "forms": 32, "paths": 198}, "r²SCAN": {"forms": 5, "paths": 2, "further_tops_looked_at": 4}}, "forms": [{"form": "A", "Cl": {"neighbours_A": {"Si": [2.31, 2.31, 2.31, 2.31]}, "next_atom_beyond_those_A": 3.09, "Voronoi_volume_A3": 16.9, "from_the_nearest_W_site_A": 1.59, "Bader_charge_e": -1.06}, "emptiest_W_site_before_it_was_emptied": {"neighbours_A": {"Si": [2.61, 2.61, 2.61, 2.61, 2.61, 2.61, 2.61, 2.61, 2.61, 2.61], "W": [3.21, 3.21, 3.21, 3.21]}, "next_atom_beyond_those_A": 4.14, "Voronoi_volume_A3": 13.4}, "nearest_atom_to_that_site_now_A": 1.63, "Cl_to_that_A": 1.63, "over_the_lowest_form_eV": {"r²SCAN": 0.0}}, {"form": "B", "Cl": {"neighbours_A": {"Si": [2.07, 2.44, 2.45, 2.55, 2.62]}, "next_atom_beyond_those_A": 3.03, "Voronoi_volume_A3": 14.7, "from_the_nearest_W_site_A": 0.89, "Bader_charge_e": -1.02}, "emptiest_W_site_before_it_was_emptied": {"neighbours_A": {"Si": [2.61, 2.61, 2.61, 2.61, 2.61, 2.61, 2.61, 2.61, 2.61, 2.61], "W": [3.21, 3.21, 3.21, 3.21]}, "next_atom_beyond_those_A": 4.14, "Voronoi_volume_A3": 13.4}, "nearest_atom_to_that_site_now_A": 2.2, "Cl_to_that_A": 4.47, "over_the_lowest_form_eV": {"r²SCAN": 0.42}}], "main_hops": [{"hop": 1, "between_forms": ["A", "B"], "atoms_that_move_A": [["W", 3.29], ["Cl", 1.75]], "Cl_at_the_top": {"neighbours_A": {"Si": [2.26, 2.27, 2.42, 2.61], "W": [2.39]}, "next_atom_beyond_those_A": 3.08, "Voronoi_volume_A3": 15.9, "Bader_charge_e": -0.97}, "top_over_its_two_ends_eV": {"r²SCAN": [6.54, 6.12]}, "top_over_the_lowest_form_eV": {"r²SCAN": 6.54}}], "lowest_route_in_any_direction": {"hops_in_a_repeat": 3, "repeat_A": 3.21, "highest_hop": 1, "migration_barrier_eV": {"r²SCAN": 6.54, "PBEsol": 6.35, "RPBE": 6.01}}}], "at_the_boundary": [{"defect": "Cl in place of W, with one W vacancy", "searched": {"PET-MAD": {"starts": 59, "forms": 204, "paths": 749}, "r²SCAN": {"forms": 58, "paths": 19, "further_tops_looked_at": 51}}, "forms": [{"form": "A", "Cl": {"height_A": 0.0, "neighbours_A": {"W": [2.47, 2.56, 2.56]}, "next_atom_beyond_those_A": 3.41, "Voronoi_volume_A3": 22.0, "from_the_nearest_W_site_A": 2.2}, "emptiest_W_site_before_it_was_emptied": {"height_A": 0.0, "neighbours_A": {"Si": [2.59, 2.59, 2.66, 2.66, 2.73, 2.73, 2.73, 2.73, 2.76, 2.76]}, "next_atom_beyond_those_A": 3.38, "Voronoi_volume_A3": 15.7}, "nearest_atom_to_that_site_now_A": 1.36, "Cl_to_that_A": 5.01, "host_atoms_well_off_their_sites": 2, "over_the_lowest_form_eV": {"r²SCAN": 0.0}}, {"form": "B", "Cl": {"height_A": 0.0, "neighbours_A": {"Si": [2.47], "W": [2.54, 2.54]}, "next_atom_beyond_those_A": 3.41, "Voronoi_volume_A3": 22.3, "from_the_nearest_W_site_A": 2.18}, "emptiest_W_site_before_it_was_emptied": {"height_A": 0.0, "neighbours_A": {"Si": [2.59, 2.59, 2.66, 2.66, 2.73, 2.73, 2.73, 2.73, 2.76, 2.76]}, "next_atom_beyond_those_A": 3.38, "Voronoi_volume_A3": 15.7}, "nearest_atom_to_that_site_now_A": 2.36, "Cl_to_that_A": 2.36, "host_atoms_well_off_their_sites": 2, "over_the_lowest_form_eV": {"r²SCAN": 0.34}}, {"form": "C", "Cl": {"height_A": 0.0, "neighbours_A": {"W": [2.43, 2.54, 2.54]}, "next_atom_beyond_those_A": 3.42, "Voronoi_volume_A3": 22.1, "from_the_nearest_W_site_A": 2.26}, "emptiest_W_site_before_it_was_emptied": {"height_A": 0.0, "neighbours_A": {"Si": [2.59, 2.59, 2.66, 2.66, 2.73, 2.73, 2.73, 2.73, 2.76, 2.76]}, "next_atom_beyond_those_A": 3.38, "Voronoi_volume_A3": 15.7}, "nearest_atom_to_that_site_now_A": 1.31, "Cl_to_that_A": 5.04, "host_atoms_well_off_their_sites": 2, "over_the_lowest_form_eV": {"r²SCAN": 0.46}}, {"form": "D", "Cl": {"height_A": 0.02, "neighbours_A": {"W": [2.49, 2.53, 2.54]}, "next_atom_beyond_those_A": 3.36, "Voronoi_volume_A3": 21.7, "from_the_nearest_W_site_A": 2.26}, "emptiest_W_site_before_it_was_emptied": {"height_A": 0.0, "neighbours_A": {"Si": [2.59, 2.59, 2.66, 2.66, 2.73, 2.73, 2.73, 2.73, 2.76, 2.76]}, "next_atom_beyond_those_A": 3.38, "Voronoi_volume_A3": 15.7}, "nearest_atom_to_that_site_now_A": 1.38, "Cl_to_that_A": 5.02, "host_atoms_well_off_their_sites": 2, "over_the_lowest_form_eV": {"r²SCAN": 0.67}}, {"form": "E", "Cl": {"height_A": 1.24, "neighbours_A": {"Si": [2.44, 2.47, 2.49, 2.54]}, "next_atom_beyond_those_A": 2.97, "Voronoi_volume_A3": 18.1, "from_the_nearest_W_site_A": 1.41, "Bader_charge_e": -0.79}, "emptiest_W_site_before_it_was_emptied": {"height_A": 0.0, "neighbours_A": {"Si": [2.59, 2.59, 2.66, 2.66, 2.73, 2.73, 2.73, 2.73, 2.76, 2.76]}, "next_atom_beyond_those_A": 3.38, "Voronoi_volume_A3": 15.7}, "nearest_atom_to_that_site_now_A": 1.21, "Cl_to_that_A": 3.43, "host_atoms_well_off_their_sites": 3, "over_the_lowest_form_eV": {"r²SCAN": 0.74}}, {"form": "F", "Cl": {"height_A": 0.0, "neighbours_A": {"Si": [2.45, 2.45, 2.77, 2.77], "W": [2.56, 2.56]}, "next_atom_beyond_those_A": 3.06, "Voronoi_volume_A3": 17.7, "from_the_nearest_W_site_A": 1.33}, "emptiest_W_site_before_it_was_emptied": {"height_A": 0.0, "neighbours_A": {"Si": [2.59, 2.59, 2.66, 2.66, 2.73, 2.73, 2.73, 2.73, 2.76, 2.76]}, "next_atom_beyond_those_A": 3.38, "Voronoi_volume_A3": 15.7}, "nearest_atom_to_that_site_now_A": 2.51, "Cl_to_that_A": 5.07, "over_the_lowest_form_eV": {"r²SCAN": 2.2}}, {"form": "G", "Cl": {"height_A": 0.0, "neighbours_A": {"Si": [2.46, 2.46, 2.8, 2.8, 3.04, 3.04, 3.16, 3.17], "W": [2.61, 2.61]}, "next_atom_beyond_those_A": 3.56, "Voronoi_volume_A3": 18.0, "from_the_nearest_W_site_A": 1.28}, "emptiest_W_site_before_it_was_emptied": {"height_A": 0.0, "neighbours_A": {"Si": [2.59, 2.59, 2.66, 2.66, 2.73, 2.73, 2.73, 2.73, 2.76, 2.76]}, "next_atom_beyond_those_A": 3.38, "Voronoi_volume_A3": 15.7}, "nearest_atom_to_that_site_now_A": 2.58, "Cl_to_that_A": 3.71, "over_the_lowest_form_eV": {"r²SCAN": 2.31}}, {"form": "H", "Cl": {"height_A": 0.89, "neighbours_A": {"Si": [2.24, 2.36, 2.6, 2.77, 2.83], "W": [2.46]}, "next_atom_beyond_those_A": 3.24, "Voronoi_volume_A3": 16.8, "from_the_nearest_W_site_A": 2.08}, "antisites": ["Cl on Si, 2.6 Å from the empty site"], "atoms_between_sites": ["Si", "Si", "Si", "Si"], "element_of_the_empty_site": "W", "emptiest_W_site_before_it_was_emptied": {"height_A": 2.21, "neighbours_A": {"Si": [2.46, 2.55, 2.56, 2.6, 2.6, 2.62, 2.63, 2.64, 2.64]}, "next_atom_beyond_those_A": 3.16, "Voronoi_volume_A3": 14.6}, "nearest_atom_to_that_site_now_A": 2.16, "Cl_to_that_A": 2.94, "host_atoms_well_off_their_sites": 4, "over_the_lowest_form_eV": {"r²SCAN": 2.77}}, {"form": "I", "Cl": {"height_A": 0.14, "neighbours_A": {"W": [2.45, 2.52, 2.61], "Si": [2.75]}, "next_atom_beyond_those_A": 3.26, "Voronoi_volume_A3": 20.6, "from_the_nearest_W_site_A": 2.02}, "emptiest_W_site_before_it_was_emptied": {"height_A": 0.0, "neighbours_A": {"Si": [2.59, 2.59, 2.66, 2.66, 2.73, 2.73, 2.73, 2.73, 2.76, 2.76]}, "next_atom_beyond_those_A": 3.38, "Voronoi_volume_A3": 15.7}, "nearest_atom_to_that_site_now_A": 2.21, "Cl_to_that_A": 2.53, "host_atoms_well_off_their_sites": 5, "over_the_lowest_form_eV": {"r²SCAN": 4.74}}], "main_hops": [{"hop": 1, "between_forms": ["E", "H"], "atoms_that_move_A": [["Cl", 1.67], ["Si", 1.44], ["Si", 1.24]], "Cl_at_the_top": {"height_A": 1.02, "neighbours_A": {"Si": [2.15, 2.44, 2.53, 2.65, 2.77], "W": [2.46]}, "next_atom_beyond_those_A": 3.25, "Voronoi_volume_A3": 16.4}, "top_over_its_two_ends_eV": {"r²SCAN": [2.2, 0.17]}, "top_over_the_lowest_form_eV": {"r²SCAN": 2.93}}, {"hop": 2, "between_forms": ["I", "one that isn't listed"], "atoms_that_move_A": [["Si", 1.03]], "Si_at_the_top": {"height_A": 1.69, "neighbours_A": {"Si": [2.29, 2.36, 2.36, 2.88], "W": [2.49, 2.81, 2.82], "Cl": [2.75]}, "next_atom_beyond_those_A": 3.46, "Voronoi_volume_A3": 15.3}, "top": "Its higher end, as no barrier was found between the two.", "top_over_the_lowest_form_eV": {"r²SCAN": 4.74}}, {"hop": 3, "between_forms": ["F", "G"], "atoms_that_move_A": [["Cl", 4.52]], "Cl_at_the_top": {"height_A": 0.29, "neighbours_A": {"Si": [2.09, 2.34, 2.36, 2.57]}, "next_atom_beyond_those_A": 2.94, "Voronoi_volume_A3": 18.9}, "top_over_its_two_ends_eV": {"r²SCAN": [2.57, 2.46]}, "top_over_the_lowest_form_eV": {"r²SCAN": 4.77}}, {"hop": 4, "between_forms": ["one that isn't listed", "one that isn't listed"], "atoms_that_move_A": [["W", 2.6]], "W_at_the_top": {"height_A": 0.84, "neighbours_A": {"Si": [2.3, 2.43, 2.57, 2.62, 2.85, 2.9], "Cl": [2.41], "W": [2.84]}, "next_atom_beyond_those_A": 3.05, "Voronoi_volume_A3": 15.2}, "top_over_the_lowest_form_eV": {"r²SCAN": 4.81}}, {"hop": 5, "between_forms": ["I", "B"], "atoms_that_move_A": [["W", 1.89], ["Si", 1.21], ["Si", 1.13], ["Si", 1.11], ["Si", 1.04], ["Si", 0.91]], "W_at_the_top": {"height_A": 2.04, "neighbours_A": {"Si": [2.36, 2.44, 2.46, 2.51, 2.69, 2.73], "W": [2.54]}, "next_atom_beyond_those_A": 3.08, "Voronoi_volume_A3": 14.9, "Bader_charge_e": 0.05}, "top_over_its_two_ends_eV": {"r²SCAN": [0.09, 4.49]}, "top_over_the_lowest_form_eV": {"r²SCAN": 4.83}}, {"hop": 6, "between_forms": ["D", "C"], "atoms_that_move_A": [["W", 3.58]], "W_at_the_top": {"height_A": 1.15, "neighbours_A": {"Si": [2.29, 2.34, 2.6, 2.71, 2.78], "Cl": [2.37]}, "next_atom_beyond_those_A": 3.33, "Voronoi_volume_A3": 16.9, "moment_muB": 0.47}, "top_over_its_two_ends_eV": {"r²SCAN": [4.58, 4.79]}, "top_over_the_lowest_form_eV": {"r²SCAN": 5.25}}], "lowest_route_along_[1-10]": {"hops_in_a_repeat": 21, "repeat_A": {"[1-10]": 4.54, "[11-1]": 0.0}, "highest_hop": 5}, "lowest_route_along_[11-1]": {"hops_in_a_repeat": 19, "repeat_A": {"[1-10]": 0.0, "[11-1]": 4.51}, "highest_hop": 6}}], "result": {"in the perfect crystal": {"migration_barrier_eV": {"r²SCAN": 6.54, "PBEsol": 6.35, "RPBE": 6.01}}, "easiest_top_over_the_lowest_state_in_the_perfect_crystal_eV": {"r²SCAN": 1.34, "PBEsol": 1.77, "RPBE": 1.37}, "with_the_segregation_energy_counted": {"about": "That difference plus the segregation energy is the change in the activation energy of the flux that this defect carries, while it's dilute and in equilibrium with the perfect crystal. A strongly bound one soon fills its sites, and then gains less. Another defect may carry more."}, "log10_rates": {"about": "The common logarithm of (kT/h) exp(−E/kT), per second, with that migration barrier as E. The prefactor is assumed, and entropies and correlation are left out, so it may be off by a few powers of ten. It's for a defect that is already there.", "at_100_C": {"perfect crystal": {"r²SCAN": -75.4, "PBEsol": -72.9, "RPBE": -68.3, "spread": 7.1}}, "at_400_C": {"perfect crystal": {"r²SCAN": -35.8, "PBEsol": -34.4, "RPBE": -31.8, "spread": 4.0}}}}, "structures": {"of": "Cl in place of W, with one W vacancy, at the boundary, relaxed in r²SCAN", "cell_A": [[9.0838, 0.0, 0.0], [4.5419, 9.0292, 0.0], [0.0, 0.0, 28.2656]], "boundary_at_z_A": 14.13, "symbols": "Si Si Si Si Si Si Si Si Si Si Si Si Si Si Si Si W W W W Si Si Si Si Si Si Si Si Si Si Si Si Si Si Si Si Si Si Si Si Si Si Si Si Si Si Si Si Si Si Si Si Si Si Si Si Si Si Si Si Si Si Si Si Si Si Si Si Si Si Si Si Si Si Si Si Si Si Si Si Si Si Si Si Si Si Si Si Si Si Si Si Si Si Si Si Si Si Si Si Si Si Si Si Si Si Si Si Si Si Si Si Si Si Si Si W W W W W W W W W W W W W W W W W W W W W W W W W W W W W W W W W W W W W W W W W W W W W W W W W W Cl", "lowest_form_A": [[3.41, 3.99, 1.12], [1.14, 2.72, 1.34], [1.14, 2.72, 26.92], [3.41, 3.99, 27.15], [7.95, 3.99, 1.12], [5.68, 2.72, 1.34], [5.68, 2.72, 26.92], [7.95, 3.99, 27.15], [7.95, 8.51, 1.12], [5.68, 7.23, 1.34], [5.68, 7.23, 26.92], [7.95, 8.51, 27.15], [12.49, 8.51, 1.12], [10.22, 7.23, 1.34], [10.22, 7.23, 26.92], [12.49, 8.51, 27.15], [1.14, 0.5, 0.0], [5.68, 0.5, 0.0], [5.68, 5.01, 0.0], [10.22, 5.01, 0.0], [1.14, 0.54, 2.76], [3.4, 3.94, 3.55], [3.4, 1.68, 4.75], [1.14, 0.55, 5.41], [1.13, 2.82, 6.71], [3.4, 1.69, 7.4], [3.4, 3.96, 8.7], [1.13, 2.84, 9.36], [1.13, 0.57, 10.57], [3.41, 3.94, 11.35], [3.48, 1.75, 12.78], [1.3, 0.53, 13.01], [1.3, 0.53, 15.26], [3.48, 1.75, 15.49], [3.41, 3.94, 16.91], [1.13, 0.57, 17.69], [1.13, 2.84, 18.91], [3.4, 3.96, 19.57], [3.4, 1.69, 20.87], [1.13, 2.82, 21.56], [1.14, 0.55, 22.86], [3.4, 1.68, 23.52], [3.4, 3.94, 24.72], [1.14, 0.54, 25.51], [5.68, 0.54, 2.76], [7.95, 3.94, 3.55], [7.95, 1.69, 4.75], [5.68, 0.55, 5.41], [5.68, 2.82, 6.7], [7.95, 1.69, 7.39], [7.95, 3.97, 8.73], [5.69, 2.82, 9.32], [5.68, 0.54, 10.56], [7.96, 3.98, 11.46], [7.93, 1.9, 12.79], [5.68, 0.56, 13.01], [5.68, 0.56, 15.25], [7.93, 1.9, 15.48], [7.96, 3.99, 16.8], [5.68, 0.54, 17.71], [5.69, 2.82, 18.94], [7.95, 3.97, 19.54], [7.95, 1.69, 20.88], [5.68, 2.82, 21.57], [5.68, 0.55, 22.86], [7.95, 1.68, 23.52], [7.95, 3.94, 24.72], [5.68, 0.54, 25.51], [5.68, 5.05, 2.76], [7.95, 8.46, 3.55], [7.95, 6.2, 4.75], [5.68, 5.06, 5.41], [5.68, 7.34, 6.7], [7.95, 6.2, 7.4], [7.95, 8.47, 8.7], [5.67, 7.34, 9.32], [5.67, 5.06, 10.56], [7.97, 8.46, 11.35], [8.05, 6.23, 12.72], [5.88, 4.98, 13.01], [5.88, 4.99, 15.26], [8.05, 6.23, 15.54], [7.97, 8.46, 16.92], [5.67, 5.06, 17.71], [5.67, 7.33, 18.94], [7.95, 8.47, 19.57], [7.95, 6.2, 20.87], [5.68, 7.34, 21.57], [5.68, 5.06, 22.86], [7.95, 6.2, 23.52], [7.95, 8.46, 24.72], [5.68, 5.05, 25.51], [10.22, 5.05, 2.76], [12.49, 8.46, 3.55], [12.49, 6.2, 4.74], [10.22, 5.06, 5.43], [10.22, 7.33, 6.7], [12.49, 6.19, 7.38], [12.49, 8.48, 8.7], [10.23, 7.32, 9.32], [10.21, 5.09, 10.75], [12.5, 8.48, 11.29], [13.66, 7.82, 14.13], [11.27, 7.62, 14.13], [12.5, 6.11, 12.56], [12.49, 6.11, 15.7], [12.5, 8.48, 16.97], [10.21, 5.09, 17.51], [10.23, 7.32, 18.94], [12.49, 8.48, 19.57], [12.49, 6.19, 20.88], [10.22, 7.33, 21.56], [10.22, 5.06, 22.84], [12.49, 6.2, 23.52], [12.49, 8.46, 24.72], [10.22, 5.05, 25.51], [3.41, 1.68, 2.2], [1.14, 2.81, 4.09], [3.4, 3.94, 6.09], [1.14, 0.57, 8.01], [3.4, 1.71, 10.01], [3.68, 3.97, 14.13], [1.16, 2.77, 16.36], [3.4, 1.71, 18.25], [1.14, 0.57, 20.26], [3.4, 3.94, 22.18], [1.14, 2.81, 24.18], [3.41, 1.68, 26.06], [7.95, 1.68, 2.2], [5.68, 2.8, 4.08], [7.95, 3.94, 6.09], [5.68, 0.57, 8.0], [7.96, 1.69, 10.0], [5.65, 2.8, 11.84], [10.24, 2.77, 11.91], [5.65, 2.8, 16.42], [7.96, 1.69, 18.27], [5.68, 0.57, 20.27], [7.95, 3.94, 22.18], [5.68, 2.81, 24.18], [7.95, 1.68, 26.06], [7.95, 6.19, 2.2], [5.68, 7.32, 4.08], [7.95, 8.46, 6.09], [5.68, 5.07, 8.0], [7.94, 6.23, 9.99], [5.7, 7.33, 11.9], [8.02, 8.44, 14.13], [5.7, 7.33, 16.37], [7.94, 6.23, 18.28], [5.68, 5.07, 20.27], [7.95, 8.46, 22.18], [5.68, 7.32, 24.18], [7.95, 6.19, 26.06], [12.49, 6.19, 2.2], [10.22, 7.32, 4.09], [12.49, 8.46, 6.09], [10.21, 5.08, 8.04], [12.5, 6.21, 9.98], [10.23, 7.38, 11.88], [10.23, 7.38, 16.39], [12.5, 6.21, 18.28], [10.22, 5.08, 20.23], [12.49, 8.46, 22.18], [10.22, 7.32, 24.18], [12.49, 6.19, 26.06], [1.21, 4.03, 14.13]], "top_of_the_easiest_route_A": [[3.41, 3.99, 1.12], [1.14, 2.72, 1.34], [1.14, 2.72, 26.92], [3.41, 3.99, 27.15], [7.95, 3.99, 1.12], [5.68, 2.72, 1.34], [5.68, 2.72, 26.92], [7.95, 3.99, 27.15], [7.95, 8.51, 1.12], [5.68, 7.23, 1.34], [5.68, 7.23, 26.92], [7.95, 8.51, 27.15], [12.49, 8.51, 1.12], [10.22, 7.23, 1.34], [10.22, 7.23, 26.92], [12.49, 8.51, 27.15], [1.14, 0.5, 0.0], [5.68, 0.5, 0.0], [5.68, 5.01, 0.0], [10.22, 5.01, 0.0], [1.14, 0.53, 2.74], [3.41, 3.94, 3.54], [3.41, 1.68, 4.73], [1.14, 0.54, 5.39], [1.14, 2.81, 6.67], [3.41, 1.67, 7.37], [3.42, 3.94, 8.67], [1.13, 2.79, 9.29], [1.13, 0.55, 10.57], [3.4, 3.92, 11.3], [3.44, 1.85, 12.81], [1.15, 0.53, 13.02], [1.22, 0.56, 15.27], [3.47, 1.92, 15.45], [3.54, 3.9, 17.07], [1.14, 0.6, 17.71], [1.14, 2.84, 18.98], [3.4, 3.98, 19.62], [3.4, 1.7, 20.9], [1.13, 2.83, 21.6], [1.13, 0.55, 22.88], [3.4, 1.69, 23.54], [3.4, 3.95, 24.73], [1.13, 0.54, 25.52], [5.68, 0.53, 2.74], [7.95, 3.94, 3.53], [7.95, 1.67, 4.72], [5.68, 0.53, 5.39], [5.68, 2.8, 6.68], [7.95, 1.66, 7.35], [7.95, 3.93, 8.68], [5.68, 2.79, 9.3], [5.7, 0.5, 10.56], [7.97, 4.06, 11.48], [7.93, 1.81, 12.61], [5.73, 0.54, 12.96], [5.68, 0.66, 15.26], [7.96, 1.79, 15.69], [7.97, 3.99, 16.91], [5.69, 0.57, 17.74], [5.69, 2.84, 18.99], [7.94, 3.99, 19.6], [7.95, 1.69, 20.92], [5.67, 2.84, 21.6], [5.68, 0.55, 22.88], [7.95, 1.69, 23.54], [7.95, 3.95, 24.73], [5.68, 0.54, 25.53], [5.68, 5.05, 2.74], [7.95, 8.45, 3.53], [7.95, 6.19, 4.72], [5.68, 5.05, 5.38], [5.68, 7.33, 6.68], [7.95, 6.18, 7.3], [7.94, 8.45, 8.64], [5.7, 7.34, 9.33], [5.7, 5.08, 10.55], [7.88, 8.57, 11.41], [7.22, 6.1, 13.59], [5.29, 4.86, 13.01], [5.98, 4.89, 15.25], [8.02, 6.27, 15.81], [7.92, 8.54, 16.93], [5.65, 5.12, 17.72], [5.66, 7.36, 18.94], [7.94, 8.49, 19.62], [7.94, 6.21, 20.93], [5.67, 7.35, 21.59], [5.67, 5.07, 22.88], [7.94, 6.21, 23.54], [7.94, 8.46, 24.73], [5.68, 5.06, 25.52], [10.22, 5.05, 2.74], [12.49, 8.45, 3.53], [12.49, 6.19, 4.72], [10.22, 5.04, 5.38], [10.22, 7.32, 6.69], [12.49, 6.19, 7.35], [12.5, 8.46, 8.67], [10.22, 7.29, 9.34], [10.24, 4.99, 10.52], [12.55, 8.41, 11.37], [13.17, 6.27, 14.4], [10.39, 7.32, 13.96], [11.64, 6.04, 12.29], [11.43, 5.36, 15.77], [12.52, 8.44, 16.92], [10.11, 5.09, 17.74], [10.22, 7.35, 19.0], [12.49, 8.49, 19.59], [12.48, 6.22, 20.89], [10.22, 7.35, 21.6], [10.22, 5.07, 22.88], [12.49, 6.21, 23.54], [12.49, 8.46, 24.73], [10.22, 5.06, 25.53], [3.41, 1.68, 2.19], [1.14, 2.8, 4.06], [3.41, 3.93, 6.06], [1.14, 0.56, 7.98], [3.42, 1.66, 9.98], [-0.09, 6.5, 12.09], [1.15, 2.85, 16.39], [3.39, 1.71, 18.31], [1.13, 0.58, 20.29], [3.4, 3.96, 22.21], [1.13, 2.81, 24.2], [3.4, 1.68, 26.07], [7.95, 1.68, 2.19], [5.68, 2.8, 4.07], [7.95, 3.93, 6.06], [5.68, 0.54, 8.0], [7.95, 1.65, 9.97], [5.69, 2.8, 11.78], [10.22, 2.75, 11.84], [5.72, 2.82, 16.52], [7.97, 1.7, 18.31], [5.68, 0.58, 20.29], [7.94, 3.95, 22.2], [5.68, 2.81, 24.2], [7.95, 1.68, 26.07], [7.95, 6.19, 2.19], [5.68, 7.31, 4.07], [7.95, 8.45, 6.05], [5.66, 5.06, 7.97], [7.93, 6.18, 9.81], [5.74, 7.33, 11.91], [7.98, 8.49, 14.22], [5.71, 7.35, 16.38], [7.95, 6.25, 18.36], [5.67, 5.1, 20.3], [7.95, 8.47, 22.21], [5.68, 7.33, 24.2], [7.95, 6.2, 26.08], [12.49, 6.19, 2.19], [10.22, 7.31, 4.07], [12.49, 8.45, 6.06], [10.23, 5.05, 7.98], [12.53, 6.22, 9.93], [12.5, 8.67, 14.19], [10.17, 7.42, 16.39], [12.46, 6.23, 18.3], [10.21, 5.09, 20.3], [12.48, 8.47, 22.2], [10.22, 7.33, 24.2], [12.49, 6.2, 26.07], [0.92, 3.88, 14.1]]}, "notes_on_the_results": {"doubts": ["For Cl in place of W, with one W vacancy, at the boundary: its route along [11-1] passes a form with an atom on another element's site, and such routes weren't sought systematically.", "For Cl in place of W, with one W vacancy, at the boundary: its highest hop along [1-10] moves 6 atoms at once, by 7.3 Å in all, in a cell only 9.1 Å wide, so its barrier may depend on that width.", "In the perfect crystal a lone W vacancy's lowest route passes through antisites in r²SCAN. Those weren't sought systematically beside the guest, so the guest's barrier may be too high, and its values don't compare with that vacancy's."]}, "run_times": ["search for forms and paths on the learned potential PET-MAD, 2 runs (80 to 167 atoms): 53 to 7,726 s each on 16 vCPUs (AMD EPYC).", "r²SCAN relaxations of forms, paths and saddles in the DFT code, 22 runs (167 atoms): 13 to 262 s each on one H100.", "force constants on the learned potential PET-MAD, from which DFT's optimiser starts, 18 runs (167 atoms): 42 to 402 s each on 8 vCPUs (AMD EPYC, Intel Xeon).", "search for forms and paths on the learned potential PET-MAD, 22 runs (80 to 167 atoms): 3 to 4,438 s each on 8 vCPUs (AMD EPYC, Intel Xeon).", "r²SCAN single point, with a search for lower electronic states, in the DFT code, 17 runs (167 to 432 atoms): 33 to 90 s each on one H100.", "PBEsol stresses of the perfect crystal, for its lattice, in the DFT code (3 atoms): 22 s on 16 vCPUs (AMD EPYC).", "PBEsol single point, with a search for lower electronic states, in the DFT code, 6 runs (167 to 432 atoms): 22 to 47 s each on one H100.", "RPBE stresses of the perfect crystal, for its lattice, in the DFT code (3 atoms): 25 s on 16 vCPUs (AMD EPYC).", "RPBE single point, with a search for lower electronic states, in the DFT code, 6 runs (167 to 432 atoms): 30 to 50 s each on one H100.", "PBEsol single point, with a search for lower electronic states, in the DFT code (168 atoms): 290 s on 16 vCPUs (AMD EPYC 9R45).", "RPBE single point, with a search for lower electronic states, in the DFT code (168 atoms): 879 s on 16 vCPUs (Intel Xeon).", "r²SCAN relaxations of forms, paths and saddles in the DFT code, 5 runs (80 atoms): 109 to 2,531 s each on 8 vCPUs (AMD EPYC 9755).", "r²SCAN relaxations of forms, paths and saddles in the DFT code (80 atoms): 1,050 s on 32 vCPUs (Intel Xeon 6975P-C).", "r²SCAN single point, with a search for lower electronic states, in the DFT code, 5 runs (80 to 81 atoms): 243 to 354 s each on 8 vCPUs (AMD EPYC, AMD EPYC 9755).", "PBEsol single point, with a search for lower electronic states, in the DFT code, 4 runs (80 to 81 atoms): 135 to 202 s each on 8 vCPUs (AMD EPYC, AMD EPYC 9755).", "RPBE single point, with a search for lower electronic states, in the DFT code, 4 runs (80 to 81 atoms): 141 to 186 s each on 8 vCPUs (AMD EPYC, AMD EPYC 9755).", "r²SCAN relaxation (80 atoms): 81 s on 8 vCPUs (AMD EPYC 9755).", "r²SCAN relaxation (431 atoms): 17 s on one H100."]}